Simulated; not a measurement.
{"formula": "ZnSiP2", "space_group": "I-42d", "property": "permittivity and refractive index", "units": {}, "notes": ["The starting structure is a calculated one from the Open Quantum Materials Database, with 8 atoms in the primitive cell.", "A method without structure_from relaxed the crystal itself. Its time sums all of its runs on this crystal, with any search of magnetic orders. A method with structure_from starts from that ground state, whose runs its time leaves out, and so does one with relaxed_again_from, which then relaxes the crystal by its own method. Runs on elements and free atoms, which many crystals share, are mostly left out too. Machines differ, so like runs' times can differ severalfold. K-points are counted before symmetry."], "notes_on_several_methods": [{"methods": ["B3LYP", "HSE06 in our DFT code, on the structure from HSE06", "HSE06+D3", "HSEsol", "PBE0", "r²SCAN0", "r²SCANh"], "note": "The force constants come from a coarser k-mesh than usual, and are corrected by the change that r²SCAN shows between the two."}], "caution": "Some of these results are doubtful; see the notes after them.", "calculated": {"the local density approximation": [{"method": "LDA", "program": "our DFT code", "structure_from": "LDA", "calculation": "the dielectric response", "qualified_as": {"refractive index": "of the electrons alone, at long wavelengths", "birefringence": "of the electrons alone, at long wavelengths; in size"}, "caution": "Some of these results are doubtful; see the notes after them.", "values": {"static permittivity": 12.4, "electronic permittivity": 10.9, "refractive index": 3.3, "birefringence": 0.0213}, "details": {"static permittivity": "a mean over directions, with 12.3 along a and 12.6 along c of the calculated I-42d cell", "electronic permittivity": "a mean over directions, with 10.8 along a and 11 along c of the calculated I-42d cell", "refractive index": "a mean over directions, with 3.29 along a and 3.31 along c of the calculated I-42d cell"}, "vCPU_hours": 0.26, "longest_run": "Our DFT code, LDA DFPT Γ-point phonons, permittivity and Born charges with their ground state (8 atoms, 147 k-points, 960-point k-mesh for the field's response in a reduced basis): 59 s on 16 vCPUs (AMD EPYC)", "notes_on_the_results": {"notes": ["In LDA, whose gaps are usually too narrow, the least direct gap is only 1.11 eV, so the index and the figures that follow from it may be too large."]}}], "GGAs": [{"method": "BLYP", "program": "our DFT code", "structure_from": "BLYP", "calculation": "the dielectric response", "qualified_as": {"refractive index": "of the electrons alone, at long wavelengths", "birefringence": "of the electrons alone, at long wavelengths; in size"}, "caution": "Some of these results are doubtful; see the notes after them.", "values": {"static permittivity": 12.7, "electronic permittivity": 10.5, "refractive index": 3.24, "birefringence": 0.0221}, "details": {"static permittivity": "a mean over directions, with 12.7 along a and 12.6 along c of the calculated I-42d cell", "electronic permittivity": "a mean over directions, with 10.4 along a and 10.6 along c of the calculated I-42d cell", "refractive index": "a mean over directions, with 3.23 along a and 3.25 along c of the calculated I-42d cell"}, "vCPU_hours": 0.086, "longest_run": "Our DFT code, BLYP DFPT Γ-point phonons, permittivity and Born charges with their ground state (8 atoms, 5×5×5 k-mesh, 6×6×6 k-mesh for the field's response in a reduced basis): 77 s on 4 vCPUs (AMD EPYC)"}, {"method": "PBE", "program": "our DFT code", "structure_from": "PBE", "calculation": "the dielectric response", "qualified_as": {"refractive index": "of the electrons alone, at long wavelengths", "birefringence": "of the electrons alone, at long wavelengths; in size"}, "caution": "Some of these results are doubtful; see the notes after them.", "values": {"static permittivity": 12.4, "electronic permittivity": 10.6, "refractive index": 3.25, "birefringence": 0.0213}, "details": {"static permittivity": "a mean over directions, with 12.4 along a and 12.5 along c of the calculated I-42d cell", "electronic permittivity": "a mean over directions, with 10.5 along a and 10.7 along c of the calculated I-42d cell", "refractive index": "a mean over directions, with 3.24 along a and 3.27 along c of the calculated I-42d cell"}, "vCPU_hours": 0.22, "longest_run": "Our DFT code, PBE DFPT Γ-point phonons, permittivity and Born charges with their ground state (8 atoms, 147 k-points, 960-point k-mesh for the field's response in a reduced basis): 49 s on 16 vCPUs (AMD EPYC)", "notes_on_the_results": {"notes": ["In PBE, whose gaps are usually too narrow, the least direct gap is only 1.36 eV, so the index and the figures that follow from it may be too large."]}}, {"method": "PBEsol", "program": "our DFT code", "structure_from": "PBEsol", "calculation": "the dielectric response", "qualified_as": {"refractive index": "of the electrons alone, at long wavelengths", "birefringence": "of the electrons alone, at long wavelengths; in size"}, "caution": "Some of these results are doubtful; see the notes after them.", "values": {"static permittivity": 12.5, "electronic permittivity": 10.8, "refractive index": 3.29, "birefringence": 0.0212}, "details": {"static permittivity": "a mean over directions, with 12.4 along a and 12.6 along c of the calculated I-42d cell", "electronic permittivity": "a mean over directions, with 10.8 along a and 10.9 along c of the calculated I-42d cell", "refractive index": "a mean over directions, with 3.28 along a and 3.31 along c of the calculated I-42d cell"}, "vCPU_hours": 0.26, "longest_run": "Our DFT code, PBEsol DFPT Γ-point phonons, permittivity and Born charges with their ground state (8 atoms, 147 k-points, 960-point k-mesh for the field's response in a reduced basis): 58 s on 16 vCPUs (AMD EPYC)", "notes_on_the_results": {"notes": ["In PBEsol, whose gaps are usually too narrow, the least direct gap is only 1.16 eV, so the index and the figures that follow from it may be too large."]}}, {"method": "PBEsol", "program": "our DFT code", "structure_from": "r²SCAN", "calculation": "the electrons' response", "qualified_as": {"electronic permittivity": "on the structure from r²SCAN", "refractive index": "on the structure from r²SCAN, of the electrons alone, at long wavelengths", "birefringence": "on the structure from r²SCAN, of the electrons alone, at long wavelengths; in size"}, "values": {"electronic permittivity": 10.8, "refractive index": 3.29, "birefringence": 0.019}, "details": {"electronic permittivity": "a mean over directions, with 10.8 along a and 10.9 along c of the calculated I-42d cell", "refractive index": "a mean over directions, with 3.29 along a and 3.3 along c of the calculated I-42d cell"}, "vCPU_hours": 0.052, "longest_run": "Our DFT code, PBEsol DFPT permittivity and Born charges with their ground state (8 atoms, 5×5×5 k-mesh, 6×6×6 k-mesh for the field's response in a reduced basis): 45 s on 4 vCPUs (AMD EPYC)"}, {"method": "revPBE", "program": "our DFT code", "structure_from": "revPBE", "calculation": "the dielectric response", "qualified_as": {"refractive index": "of the electrons alone, at long wavelengths", "birefringence": "of the electrons alone, at long wavelengths; in size"}, "caution": "Some of these results are doubtful; see the notes after them.", "values": {"static permittivity": 12.4, "electronic permittivity": 10.4, "refractive index": 3.23, "birefringence": 0.0213}, "details": {"electronic permittivity": "a mean over directions, with 10.4 along a and 10.5 along c of the calculated I-42d cell", "refractive index": "a mean over directions, with 3.22 along a and 3.24 along c of the calculated I-42d cell"}, "vCPU_hours": 0.23, "longest_run": "Our DFT code, revPBE DFPT Γ-point phonons, permittivity and Born charges with their ground state (8 atoms, 147 k-points, 960-point k-mesh for the field's response in a reduced basis): 51 s on 16 vCPUs (AMD EPYC)", "notes_on_the_results": {"notes": ["In revPBE, whose gaps are usually too narrow, the least direct gap is only 1.45 eV, so the index and the figures that follow from it may be too large."]}}, {"method": "RPBE", "program": "our DFT code", "structure_from": "RPBE", "calculation": "the dielectric response", "qualified_as": {"refractive index": "of the electrons alone, at long wavelengths", "birefringence": "of the electrons alone, at long wavelengths; in size"}, "caution": "Some of these results are doubtful; see the notes after them.", "values": {"static permittivity": 12.4, "electronic permittivity": 10.4, "refractive index": 3.22, "birefringence": 0.0216}, "details": {"electronic permittivity": "a mean over directions, with 10.3 along a and 10.5 along c of the calculated I-42d cell", "refractive index": "a mean over directions, with 3.21 along a and 3.24 along c of the calculated I-42d cell"}, "vCPU_hours": 0.31, "longest_run": "Our DFT code, RPBE DFPT Γ-point phonons, permittivity and Born charges with their ground state (8 atoms, 147 k-points, 960-point k-mesh for the field's response in a reduced basis): 69 s on 16 vCPUs (AMD EPYC)", "notes_on_the_results": {"notes": ["In RPBE, whose gaps are usually too narrow, the least direct gap is only 1.49 eV, so the index and the figures that follow from it may be too large."]}}], "GGAs with dispersion forces": [{"method": "PBE+D3", "program": "our DFT code", "structure_from": "PBE+D3", "calculation": "the dielectric response", "qualified_as": {"refractive index": "of the electrons alone, at long wavelengths", "birefringence": "of the electrons alone, at long wavelengths; in size"}, "caution": "Some of these results are doubtful; see the notes after them.", "values": {"static permittivity": 12.1, "electronic permittivity": 10.5, "refractive index": 3.24, "birefringence": 0.0165}, "details": {"static permittivity": "a mean over directions, with 12.1 along a and 12.2 along c of the calculated I-42d cell", "electronic permittivity": "a mean over directions, with 10.5 along a and 10.6 along c of the calculated I-42d cell", "refractive index": "a mean over directions, with 3.23 along a and 3.25 along c of the calculated I-42d cell"}, "vCPU_hours": 0.43, "longest_run": "Our DFT code, PBE+D3 DFPT Γ-point phonons, permittivity and Born charges with their ground state (8 atoms, 147 k-points, 256-point k-mesh for the field's response in a reduced basis): 97 s on 16 vCPUs (Intel Xeon)", "notes_on_the_results": {"notes": ["In PBE+D3, whose gaps are usually too narrow, the least direct gap is only 1.27 eV, so the index and the figures that follow from it may be too large."]}}, {"method": "revPBE+D3", "program": "our DFT code", "structure_from": "revPBE+D3", "calculation": "the dielectric response", "qualified_as": {"refractive index": "of the electrons alone, at long wavelengths", "birefringence": "of the electrons alone, at long wavelengths; in size"}, "caution": "Some of these results are doubtful; see the notes after them.", "values": {"static permittivity": 11.9, "electronic permittivity": 10.3, "refractive index": 3.21, "birefringence": 0.0126}, "details": {"static permittivity": "a mean over directions, with 11.8 along a and 11.9 along c of the calculated I-42d cell", "electronic permittivity": "a mean over directions, with 10.3 along a and 10.4 along c of the calculated I-42d cell", "refractive index": "a mean over directions, with 3.21 along a and 3.22 along c of the calculated I-42d cell"}, "vCPU_hours": 0.24, "longest_run": "Our DFT code, revPBE+D3 DFPT Γ-point phonons, permittivity and Born charges with their ground state (8 atoms, 147 k-points, 256-point k-mesh for the field's response in a reduced basis): 53 s on 16 vCPUs (AMD EPYC)", "notes_on_the_results": {"notes": ["In revPBE+D3, whose gaps are usually too narrow, the least direct gap is only 1.27 eV, so the index and the figures that follow from it may be too large."]}}], "meta-GGAs": [{"method": "r²SCAN", "program": "our DFT code", "structure_from": "r²SCAN", "calculation": "the dielectric response", "qualified_as": {"refractive index": "of the electrons alone, at long wavelengths", "birefringence": "of the electrons alone, at long wavelengths; in size"}, "values": {"static permittivity": 11.2, "electronic permittivity": 9.49, "refractive index": 3.08, "birefringence": 0.0148}, "details": {"static permittivity": "a mean over directions, with 11.2 along a and 11.3 along c of the calculated I-42d cell", "electronic permittivity": "a mean over directions, with 9.46 along a and 9.55 along c of the calculated I-42d cell", "refractive index": "a mean over directions, with 3.08 along a and 3.09 along c of the calculated I-42d cell"}, "vCPU_hours": 0.08, "longest_run": "Our DFT code, r²SCAN DFPT Γ-point phonons, permittivity and Born charges with their ground state (8 atoms, 5×5×5 k-mesh, further k-points of its own for the field's response): 18 s on 16 vCPUs (AMD EPYC)"}, {"method": "r²SCAN", "program": "VASP 6.6.1", "structure_from": "r²SCAN", "calculation": "the dielectric response", "qualified_as": {"refractive index": "of the electrons alone, at long wavelengths", "birefringence": "of the electrons alone, at long wavelengths; in size"}, "notes": ["VASP calculated the response to a field from finite fields, and the vibrations at Γ from displacements in r²SCAN, for the crystal as our DFT code relaxed it."], "values": {"static permittivity": 11.1, "electronic permittivity": 9.38, "refractive index": 3.06, "birefringence": 0.0211}, "details": {"static permittivity": "a mean over directions, with 11.1 along a and 11.2 along c of the calculated I-42d cell", "electronic permittivity": "a mean over directions, with 9.34 along a and 9.47 along c of the calculated I-42d cell", "refractive index": "a mean over directions, with 3.06 along a and 3.08 along c of the calculated I-42d cell"}}, {"method": "r²SCAN", "program": "our DFT code", "structure_from": "r²SCAN+rVV10", "calculation": "the dielectric response", "qualified_as": {"refractive index": "of the electrons alone, at long wavelengths", "birefringence": "of the electrons alone, at long wavelengths; in size"}, "caution": "Some of these results are doubtful; see the notes after them.", "values": {"electronic permittivity": 9.49, "refractive index": 3.08, "birefringence": 0.0149}, "details": {"electronic permittivity": "a mean over directions, with 9.46 along a and 9.55 along c of the calculated I-42d cell", "refractive index": "a mean over directions, with 3.08 along a and 3.09 along c of the calculated I-42d cell"}, "vCPU_hours": 0.54, "longest_run": "Our DFT code, r²SCAN+rVV10 finite-difference Γ-point phonons with their ground state (8 atoms, 147 k-points): 62 s on 16 vCPUs (AMD EPYC)", "time_is_shared_with": ["r²SCAN+rVV10"], "notes_on_the_results": {"notes": ["In r²SCAN, whose gaps are usually too narrow, the least direct gap is only 1.49 eV, so the index and the figures that follow from it may be too large."]}}, {"method": "r²SCAN", "program": "our DFT code", "structure_from": "r²SCAN+D4", "calculation": "the dielectric response", "qualified_as": {"refractive index": "of the electrons alone, at long wavelengths", "birefringence": "of the electrons alone, at long wavelengths; in size"}, "values": {"electronic permittivity": 9.48, "refractive index": 3.08, "birefringence": 0.0153}, "details": {"electronic permittivity": "a mean over directions, with 9.45 along a and 9.55 along c of the calculated I-42d cell", "refractive index": "a mean over directions, with 3.07 along a and 3.09 along c of the calculated I-42d cell"}, "vCPU_hours": 0.25, "longest_run": "Our DFT code, r²SCAN DFPT permittivity and Born charges with their ground state (8 atoms, 5×5×5 k-mesh, 6×6×6 k-mesh for the field's response in a reduced basis): 35 s on 16 vCPUs (AMD EPYC)", "time_is_shared_with": ["r²SCAN+D4"]}, {"method": "r²SCAN", "program": "our DFT code", "structure_from": "r²SCAN", "calculation": "the electrons' response", "qualified_as": {"electronic permittivity": "on the structure from r²SCAN", "refractive index": "on the structure from r²SCAN, of the electrons alone, at long wavelengths", "birefringence": "on the structure from r²SCAN, of the electrons alone, at long wavelengths; in size"}, "values": {"electronic permittivity": 9.49, "refractive index": 3.08, "birefringence": 0.0155}, "details": {"electronic permittivity": "a mean over directions, with 9.46 along a and 9.56 along c of the calculated I-42d cell", "refractive index": "a mean over directions, with 3.08 along a and 3.09 along c of the calculated I-42d cell"}, "vCPU_hours": 0.39, "longest_run": "Our DFT code, r²SCAN DFPT permittivity and Born charges with their ground state (8 atoms, 5×5×5 k-mesh, 6×6×6 k-mesh for the field's response in a reduced basis): 85 s on 16 vCPUs (Intel Xeon)"}, {"method": "r²SCAN with independent particles and r²SCAN's gap", "program": "our DFT code", "structure_from": "r²SCAN", "calculation": "an absorption spectrum", "qualified_as": {"electronic permittivity": "a mean over directions", "refractive index": "at long wavelengths; a mean over directions", "birefringence": "at long wavelengths; in size"}, "values": {"electronic permittivity": 9.77, "refractive index": 3.13, "birefringence": 0.0133}, "vCPU_hours": 0.044, "longest_run": "Our DFT code, r²SCAN single point with independent-particle optics (8 atoms, 147 k-points, 31 empty bands): 35 s on 4 vCPUs (AMD EPYC)"}, {"method": "r²SCAN+D3", "program": "our DFT code", "structure_from": "r²SCAN+D3", "calculation": "the dielectric response", "qualified_as": {"refractive index": "of the electrons alone, at long wavelengths", "birefringence": "of the electrons alone, at long wavelengths; in size"}, "caution": "Some of these results are doubtful; see the notes after them.", "values": {"static permittivity": 11.1, "electronic permittivity": 9.48, "refractive index": 3.08, "birefringence": 0.0142}, "details": {"static permittivity": "a mean over directions, with 11.1 along a and 11.2 along c of the calculated I-42d cell", "electronic permittivity": "a mean over directions, with 9.45 along a and 9.54 along c of the calculated I-42d cell", "refractive index": "a mean over directions, with 3.07 along a and 3.09 along c of the calculated I-42d cell"}, "vCPU_hours": 0.25, "longest_run": "Our DFT code, r²SCAN+D3 DFPT Γ-point phonons, permittivity and Born charges with their ground state (8 atoms, 5×5×5 k-mesh, 6×6×6 k-mesh for the field's response in a reduced basis): 56 s on 16 vCPUs (AMD EPYC)"}, {"method": "r²SCAN+D4", "program": "our DFT code", "structure_from": "r²SCAN+D4", "calculation": "the dielectric response", "values": {"static permittivity": 11.2}, "details": {"static permittivity": "a mean over directions, with 11.1 along a and 11.2 along c of the calculated I-42d cell"}, "vCPU_hours": 0.25, "longest_run": "Our DFT code, r²SCAN DFPT permittivity and Born charges with their ground state (8 atoms, 5×5×5 k-mesh, 6×6×6 k-mesh for the field's response in a reduced basis): 35 s on 16 vCPUs (AMD EPYC)", "time_is_shared_with": ["r²SCAN"]}, {"method": "r²SCAN+rVV10", "program": "our DFT code", "structure_from": "r²SCAN+rVV10", "calculation": "the dielectric response", "caution": "Some of these results are doubtful; see the notes after them.", "values": {"static permittivity": 11.2}, "details": {"static permittivity": "a mean over directions, with 11.1 along a and 11.2 along c of the calculated I-42d cell"}, "vCPU_hours": 0.54, "longest_run": "Our DFT code, r²SCAN+rVV10 finite-difference Γ-point phonons with their ground state (8 atoms, 147 k-points): 62 s on 16 vCPUs (AMD EPYC)", "time_is_shared_with": ["r²SCAN"], "notes_on_the_results": {"notes": ["In r²SCAN, whose gaps are usually too narrow, the least direct gap is only 1.49 eV, so the index and the figures that follow from it may be too large."]}}], "hybrid functionals": [{"method": "B3LYP", "program": "our DFT code", "structure_from": "B3LYP", "calculation": "the dielectric response", "qualified_as": {"refractive index": "of the electrons alone, at long wavelengths", "birefringence": "of the electrons alone, at long wavelengths; in size"}, "caution": "Some of these results are doubtful; see the notes after them.", "values": {"static permittivity": 10.8, "electronic permittivity": 8.78, "refractive index": 2.96, "birefringence": 0.00555}, "details": {"static permittivity": "a mean over directions, with 10.8 along a and 10.6 along c of the calculated I-42d cell", "electronic permittivity": "a mean over directions, with 8.77 along a and 8.8 along c of the calculated I-42d cell", "refractive index": "a mean over directions, with 2.96 along a and 2.97 along c of the calculated I-42d cell"}, "vCPU_hours": 5.9, "longest_run": "Our DFT code, B3LYP DFPT Γ-point phonons with their ground state (8 atoms, 75 k-points): 6.6 min on 16 vCPUs (Intel Xeon)"}, {"method": "HSE06", "program": "our DFT code", "structure_from": "HSE06", "calculation": "the dielectric response", "qualified_as": {"refractive index": "of the electrons alone, at long wavelengths", "birefringence": "of the electrons alone, at long wavelengths; in size"}, "caution": "Some of these results are doubtful; see the notes after them.", "values": {"static permittivity": 10.6, "electronic permittivity": 8.86, "refractive index": 2.98, "birefringence": 0.00664}, "details": {"static permittivity": "a mean over directions, with 10.7 along a and 10.6 along c of the calculated I-42d cell", "electronic permittivity": "a mean over directions, with 8.84 along a and 8.88 along c of the calculated I-42d cell", "refractive index": "a mean over directions, with 2.97 along a and 2.98 along c of the calculated I-42d cell"}, "vCPU_hours": 12, "longest_run": "Our DFT code, HSE06 DFPT permittivity and Born charges with their ground state (8 atoms, 147 k-points): 17 min on 32 vCPUs (Intel Xeon)"}, {"method": "HSE06", "program": "our DFT code", "structure_from": "r²SCAN", "calculation": "the electrons' response", "qualified_as": {"electronic permittivity": "on the structure from r²SCAN", "refractive index": "on the structure from r²SCAN, of the electrons alone, at long wavelengths", "birefringence": "on the structure from r²SCAN, of the electrons alone, at long wavelengths; in size"}, "caution": "Some of these results are doubtful; see the notes after them.", "values": {"electronic permittivity": 8.87, "refractive index": 2.98, "birefringence": 0.0133}, "details": {"electronic permittivity": "a mean over directions, with 8.85 along a and 8.93 along c of the calculated I-42d cell", "refractive index": "a mean over directions, with 2.97 along a and 2.99 along c of the calculated I-42d cell"}, "vCPU_hours": 6.2, "longest_run": "Our DFT code, HSE06 DFPT permittivity and Born charges with their ground state (8 atoms, 147 k-points): 9.5 min on 32 vCPUs (AMD EPYC)"}, {"method": "HSE06+D3", "program": "our DFT code", "structure_from": "HSE06+D3", "calculation": "the dielectric response", "qualified_as": {"refractive index": "of the electrons alone, at long wavelengths", "birefringence": "of the electrons alone, at long wavelengths; in size"}, "caution": "Some of these results are doubtful; see the notes after them.", "values": {"static permittivity": 10.4, "electronic permittivity": 8.84, "refractive index": 2.97, "birefringence": 0.00534}, "details": {"electronic permittivity": "a mean over directions, with 8.82 along a and 8.86 along c of the calculated I-42d cell", "refractive index": "a mean over directions, with 2.97 along a and 2.98 along c of the calculated I-42d cell"}, "vCPU_hours": 3.3, "longest_run": "Our DFT code, HSE06+D3 DFPT Γ-point phonons with their ground state (8 atoms, 75 k-points): 6.1 min on 16 vCPUs (AMD EPYC)"}, {"method": "HSEsol", "program": "our DFT code", "structure_from": "HSEsol", "calculation": "the dielectric response", "qualified_as": {"refractive index": "of the electrons alone, at long wavelengths", "birefringence": "of the electrons alone, at long wavelengths; in size"}, "caution": "Some of these results are doubtful; see the notes after them.", "values": {"static permittivity": 10.6, "electronic permittivity": 9.0, "refractive index": 3.0, "birefringence": 0.00781}, "details": {"electronic permittivity": "a mean over directions, with 8.98 along a and 9.03 along c of the calculated I-42d cell", "refractive index": "a mean over directions, with 3 along a and 3.01 along c of the calculated I-42d cell"}, "vCPU_hours": 11, "longest_run": "Our DFT code, HSEsol DFPT Γ-point phonons with their ground state (8 atoms, 75 k-points): 15 min on 16 vCPUs (AMD EPYC)"}, {"method": "PBE0", "program": "our DFT code", "structure_from": "PBE0", "calculation": "the dielectric response", "qualified_as": {"refractive index": "of the electrons alone, at long wavelengths", "birefringence": "of the electrons alone, at long wavelengths; in size"}, "caution": "Some of these results are doubtful; see the notes after them.", "values": {"static permittivity": 10.4, "electronic permittivity": 8.68, "refractive index": 2.95, "birefringence": 0.00546}, "details": {"static permittivity": "a mean over directions, with 10.5 along a and 10.4 along c of the calculated I-42d cell", "electronic permittivity": "a mean over directions, with 8.67 along a and 8.7 along c of the calculated I-42d cell", "refractive index": "a mean over directions, with 2.94 along a and 2.95 along c of the calculated I-42d cell"}, "vCPU_hours": 10, "longest_run": "Our DFT code, PBE0 DFPT permittivity and Born charges with their ground state (8 atoms, 147 k-points): 14 min on 32 vCPUs (Intel Xeon)"}, {"method": "r²SCAN with independent particles and HSE06's gap", "program": "our DFT code", "structure_from": "r²SCAN", "calculation": "an absorption spectrum", "qualified_as": {"electronic permittivity": "a mean over directions", "refractive index": "at long wavelengths; a mean over directions", "birefringence": "at long wavelengths; in size"}, "values": {"electronic permittivity": 9.05, "refractive index": 3.01, "birefringence": 0.0107}, "vCPU_hours": 0.17, "longest_run": "Our DFT code, r²SCAN single point with independent-particle optics (8 atoms, 147 k-points, 31 empty bands): 33 s on 4 vCPUs (AMD EPYC)"}, {"method": "r²SCAN0", "program": "our DFT code", "structure_from": "r²SCAN0", "calculation": "the dielectric response", "qualified_as": {"refractive index": "of the electrons alone, at long wavelengths", "birefringence": "of the electrons alone, at long wavelengths; in size"}, "caution": "Some of these results are doubtful; see the notes after them.", "values": {"static permittivity": 10.1, "electronic permittivity": 8.34, "refractive index": 2.89, "birefringence": 0.0068}, "details": {"static permittivity": "a mean over directions, with 10.1 along a and 10 along c of the calculated I-42d cell", "electronic permittivity": "a mean over directions, with 8.33 along a and 8.37 along c of the calculated I-42d cell"}, "vCPU_hours": 9.6, "longest_run": "Our DFT code, r²SCAN0 DFPT permittivity and Born charges with their ground state (8 atoms, 147 k-points): 12 min on 32 vCPUs (AMD EPYC)"}, {"method": "r²SCANh", "program": "our DFT code", "structure_from": "r²SCANh", "calculation": "the dielectric response", "qualified_as": {"refractive index": "of the electrons alone, at long wavelengths", "birefringence": "of the electrons alone, at long wavelengths; in size"}, "caution": "Some of these results are doubtful; see the notes after them.", "values": {"static permittivity": 10.7, "electronic permittivity": 8.93, "refractive index": 2.99, "birefringence": 0.00975}, "details": {"electronic permittivity": "a mean over directions, with 8.91 along a and 8.97 along c of the calculated I-42d cell", "refractive index": "a mean over directions, with 2.98 along a and 2.99 along c of the calculated I-42d cell"}, "vCPU_hours": 10, "longest_run": "Our DFT code, r²SCANh DFPT permittivity and Born charges with their ground state (8 atoms, 147 k-points): 15 min on 32 vCPUs (Intel Xeon)"}], "GW and the Bethe–Salpeter equation": [{"method": "r²SCAN with independent particles and G₀W₀'s gap", "program": "our DFT code", "structure_from": "r²SCAN", "calculation": "an absorption spectrum", "qualified_as": {"electronic permittivity": "a mean over directions"}, "values": {"electronic permittivity": 8.83}, "vCPU_hours": 0.96, "longest_run": "Our DFT code, G₀W₀@r²SCAN quasiparticle energies with their ground state (8 atoms, 4×4×4 k-mesh, 370 bands, 100 eV screening cutoff): 5.8 min on 4 vCPUs (Intel Xeon)", "time_is_shared_with": ["r²SCAN with independent particles and G₀W₀'s gap, at 589 nm", "r²SCAN with independent particles and G₀W₀'s gap, at long wavelengths"]}, {"method": "r²SCAN with independent particles and G₀W₀'s gap, at 589 nm", "program": "our DFT code", "structure_from": "r²SCAN", "calculation": "an absorption spectrum", "qualified_as": {"refractive index": "a mean over directions", "birefringence": "in size"}, "notes": ["A shift to G₀W₀'s gap, with no excitons to draw the absorption back down, tends to make the index and its dispersion too low, most where the gap is wide."], "values": {"refractive index": 3.22, "birefringence": 0.0229}, "vCPU_hours": 0.96, "longest_run": "Our DFT code, G₀W₀@r²SCAN quasiparticle energies with their ground state (8 atoms, 4×4×4 k-mesh, 370 bands, 100 eV screening cutoff): 5.8 min on 4 vCPUs (Intel Xeon)", "time_is_shared_with": ["r²SCAN with independent particles and G₀W₀'s gap", "r²SCAN with independent particles and G₀W₀'s gap, at long wavelengths"]}, {"method": "r²SCAN with independent particles and G₀W₀'s gap, at long wavelengths", "program": "our DFT code", "structure_from": "r²SCAN", "calculation": "an absorption spectrum", "qualified_as": {"refractive index": "a mean over directions", "birefringence": "in size"}, "notes": ["A shift to G₀W₀'s gap, with no excitons to draw the absorption back down, tends to make the index and its dispersion too low, most where the gap is wide."], "values": {"refractive index": 2.97, "birefringence": 0.00999}, "vCPU_hours": 0.96, "longest_run": "Our DFT code, G₀W₀@r²SCAN quasiparticle energies with their ground state (8 atoms, 4×4×4 k-mesh, 370 bands, 100 eV screening cutoff): 5.8 min on 4 vCPUs (Intel Xeon)", "time_is_shared_with": ["r²SCAN with independent particles and G₀W₀'s gap", "r²SCAN with independent particles and G₀W₀'s gap, at 589 nm"]}]}, "notes_on_the_results": {"notes_on_several_methods": [{"methods": ["LDA", "BLYP", "PBE", "PBEsol in our DFT code, on the structure from PBEsol", "revPBE", "RPBE", "PBE+D3", "revPBE+D3", "r²SCAN in our DFT code, on the structure from r²SCAN", "r²SCAN+D3"], "note": "The k-mesh may be coarse for the vibrations. It wasn't refined further, since a small error in their forces would change the static permittivity by under 4%."}, {"methods": ["B3LYP", "HSE06", "HSE06+D3", "HSEsol", "PBE0", "r²SCAN0", "r²SCANh"], "note": "The field's k-mesh was a little too coarse. So the response is corrected by two thirds of the change that r²SCAN shows from that mesh to a converged one, since HSE06's electronic permittivity changed by about that share in our tests."}]}}